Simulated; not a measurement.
{"formula": "Sr2Cu9Al", "space_group": "Cmmm", "property": "optical response and colour of a metal", "method": {"name": "r²SCAN", "program": "dft", "known_error": "In our tests on 21 metals, its reflectance near 633 nm missed the measured one by 4 percentage points in the median, but by 19 to 28 in copper, TiN and AuAl₂, and in an earlier test by 38 in VN."}, "notes": ["The spectrum is that of independent particles, without local fields or spin–orbit coupling. The free electrons' damping isn't calculated, but taken as 0.1 eV. The transitions between bands are smeared by 0.1 eV, and their lifetimes, which would smooth peaks and dips, are left out.", "A reflectance is a flat surface's at normal incidence, and the colour is that of its mirror reflection in daylight. They and ε are means over polarisations. The film is free-standing and has that mean ε, and the sunlight is AM1.5G. The sphere is far smaller than the wavelength, and a value for a range is a mean over photon energy.", "r²SCAN puts the filled d bands of Cu too high, so any transitions from them begin too low, in a true metal by some tenths of an eV.", "The lowest plasmon is taken as the first energy at which ε₁ rises through zero with an ε₂ under 2, or under 5 if that zero is sharp. The strongest peak of energy loss can lie far higher. Over 8 eV ε₁ often grazes zero, so the plasmon can be many eV wide, and another zero could have counted. Its energy hasn't been tested against measurement."], "values": {"unscreened_plasma_energy_of_free_electrons_eV": 5.3, "least_unscreened_plasma_energy_over_polarisations_eV": 4.29, "polarisation_of_plasmon_and_onset": "along c", "lowest_plasmon_eV": 8.87, "interband_onset_eV": null, "reflectance_percent": {"450 nm": 55, "550 nm": 66, "633 nm": 72, "650 nm": 74}, "permittivity_at_633_nm": {"ε1": -11, "ε2": 8.6}, "interband_ε2": {"0.5 eV": 82, "0.75 eV": 45, "1 eV": 28, "1.25 eV": 18, "1.5 eV": 14, "2 eV": 8.3, "3 eV": 6.3, "5 eV": 4.8}, "plasmonic_quality_−ε1/ε2_at_633_nm": 1.3, "colour_CIELAB": {"L*": 85, "a*": 1, "b*": 10, "C*": 10}, "sunlight_absorbed_by_an_opaque_piece_percent": 26, "daylight_through_a_10_nm_film_percent": 42, "width_of_hyperbolic_range_eV": 0.0, "absorption_of_a_small_sphere_in_water_um2_per_um3": {"400 to 700 nm": 30, "700 to 1350 nm": 3.3}, "mean_interband_ε2_from_800_to_2500_nm": 33}, "structure": {"cell": {"a": 5.318, "b": 9.029, "c": 8.015}, "sites": [["Sr", "4k", 0, 0, 0.2421], ["Cu", "2b", 0.5, 0, 0], ["Cu", "4e", 0.25, 0.25, 0], ["Cu", "4f", 0.25, 0.25, 0.5], ["Cu", "8n", 0, 0.3351, 0.248], ["Al", "2c", 0.5, 0, 0.5]], "relaxed_in": "r²SCAN", "starting_structure": "a calculated one, made by putting other elements into a structure from the Materials Project or the Crystallography Open Database and relaxing it with the learned potential PET-OMat"}, "ground_state": {"method": "r²SCAN", "program": "dft", "energy_above_hull_meV_per_atom": 23, "magnetic_order": "none"}, "notes_on_the_results": {"notes": ["The free electrons' plasma energy is 5.30 eV (4.3 along a, 5.2 along b and 6.2 along c). The plasmon is given for light polarised along c, where the crystal conducts best. That polarisation's ε₁ first rises through zero at 6.88 eV, but with an ε₂ of 2.0 that is too damped to count as a plasmon. With such a loss a zero counts only if its width is under a fifth of its energy, and this one's width is 4.47 eV. The lowest zero that is sharp, or has little loss, is the plasmon at 8.87 eV.", "For light polarised along c, the ε₂ of the transitions between bands is already over 1 at 0.3 eV, the lowest energy that is looked at, so no onset is given. A clear window, in which it stays under 1 just above the plasmon, is looked for only where the plasmon lies under 5 eV.", "At 633 nm, by axis, ε is −10 + 11i along a, −9.3 + 9.0i along b and −13 + 6.0i along c. Depending on the polarisation, it reflects 68% along a, 68% along b and 81% along c, a contrast of 13 points.", "The absorption of a small sphere of it in water has no strong, clear peak between 0.5 and 5 eV, but rises to 98 μm² per μm³ by 5 eV. The sphere's plasmon needs ε₁ near −3.5 and a small ε₂.", "From 6.89 eV to 7.94 eV, ε₁ is negative for one polarisation and positive for another. But to count as hyperbolic it has to be larger in size than ε₂ in both, and no such range is 0.05 eV wide. Within that stretch it comes nearest at 7.36 eV, where ε is −0.40 + 2.6i along a, −0.79 + 2.6i along b and 0.28 + 2.3i along c."]}, "run_times": {"this_property": ["r²SCAN single point with independent-particle optics (12 atoms, 288 k-points, 72-point k-mesh for the optics, 166 bands, k·p interpolation between the k-points): 2.2 min on 4 vCPUs (AMD EPYC)."]}}